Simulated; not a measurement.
{"formula": "Mn3BrCl7", "space_group": "P3m1", "property": "orbital make-up of the electronic states", "method": {"name": "r²SCAN+U+rVV10 (U = 1.7 eV on Mn), with Löwdin's projections of the states", "program": "our DFT code", "known_error": "In our tests on eleven compounds of Cr to Ni, VASP's U, which acts on other orbitals than our DFT code's, gave the d states 1 to 9 points more of the valence edge, in one made the lowest empty state another band's, and moved the d states' centre up by up to 0.4 eV and the anion's p down by up to 0.6 in the five where those were compared, while another choice of orbitals often changes a share by 10 to 60% of itself."}, "notes": ["Our DFT code projects the states on free atoms' orbitals, made orthogonal by Löwdin's method, and our own script averages over energy, so counts and shares are approximate.", "A shell's centre is the mean energy of the middle 80% of its filled states, over all its element's atoms, and its marks are the means around their 10% and 90% points. Its count includes its share of the bonds, so a formally empty shell has one too.", "Energies are from the Fermi level, and states are counted down to −12 eV, or −17 for Br 4p and Cl 3p. A shell may have gaps between its marks, so its centre is a mean and needn't be a level. Weight in a distant band can pull a mark far out, and the centre too.", "The U lowers the filled states of the shell that it acts on and raises the empty ones, so these figures depend on its size.", "Densities of states are of both spins, and are converged to about 5%, except beside narrow peaks and in dips. Those at the Fermi level are averaged over about 0.1 eV, so beside a steep edge they take in its tail.", "The rest of the states lies in shells that aren't named, such as most elements' outer s, or in no orbital, as between the atoms. Most metals' empty p shells aren't projected on, so their neighbours' counts and shares take in part of that weight.", "These states are calculated without spin–orbit coupling, which would split Br 4p.", "The remaining notes are on the crystal's structure and ground state.", "r²SCAN+U+rVV10 can choose the wrong magnetic order, or give one to a crystal that really has none."], "caution": "The crystal's structure or ground state is in some doubt; see the notes after the results.", "structure": {"cell": {"a": 7.165, "c": 5.991}, "sites": [["Mn", "3d", 0.1678, 0.8322, 0], ["Br", "1a", 0, 0, 0.284], ["Cl", "1b", "1/3", "2/3", 0.7454], ["Cl", "3d", 0.4911, 0.5089, 0.2173], ["Cl", "3d", 0.8412, 0.1588, 0.7875]], "relaxed_in": "r²SCAN+U+rVV10 (U = 1.7 eV on Mn)", "starting_structure": "a calculated one from the Alexandria database"}, "values": {"filled_shells": {"Mn 3d": {"electrons_per_atom": 5.1, "centre_eV": -3.92, "lower_mark_eV": -5.0, "upper_mark_eV": -1.6}, "Br 4p": {"electrons_per_atom": 5.5, "centre_eV": -2.17, "lower_mark_eV": -4.4, "upper_mark_eV": -0.5}, "Cl 3p": {"electrons_per_atom": 5.5, "centre_eV": -2.8, "lower_mark_eV": -4.7, "upper_mark_eV": -1.1}}, "states_at_the_fermi_level_per_eV_per_atom": 0.66, "mean_states_per_eV_per_atom_in_ranges_from_the_fermi_level": {"−1.5 to 0 eV": 0.65, "−0.3 to 0 eV": 0.31, "0 to 0.3 eV": 0.6, "0 to 1.5 eV": 0.12}, "shares_at_the_fermi_level_percent": {"Cl 3p": 61, "Mn 3d": 34, "Br 4p": 3, "the rest": 2}, "states_at_the_fermi_level_per_eV_per_atom_of_its_element": {"Mn 3d": 0.84, "Br 4p": 0.23, "Cl 3p": 0.63}}, "ground_state": {"method": "r²SCAN+U+rVV10", "program": "our DFT code", "energy_above_hull_meV_per_atom": 80, "magnetic_order": "ferromagnetic", "kind_of_order_is_decided_in_this_method": false}, "notes_on_the_results": {"notes": ["Within 1.5 eV of the Fermi level the density of states, per eV and atom and averaged over about 0.1 eV, is highest (1.83) at −1.25 eV. It stays above half of that from −1.43 to −1.07 eV. Within 1.5 eV of the Fermi level it is lowest (0.000) at the upper end of that range.", "The remaining notes are on the crystal's structure and ground state.", "The magnetic order is undecided, since the lowest states are too close to rank with confidence.", "The electrons with a U may settle in several states, and this is the lowest that a search found in this cell.", "The crystal comes out as a metal with its U, which suits insulators: a U favours moments, and an order of charges or orbitals that would open a gap can be missed."]}, "run_times": {"this_property": ["Our DFT code, r²SCAN+U+rVV10 single point with density of states (11 atoms, 6×6×6 k-mesh, 11×11×11 k-mesh for the density of states, spin-polarised): 2.4 min on 16 vCPUs (Intel Xeon)."]}}